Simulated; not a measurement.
{"formula": "WMo3S8", "space_group": "P-6m2", "property": "vacancy", "of": {"defect": "W vacancy", "charge": 0}, "method": {"name": "r²SCAN+rVV10 supercell, relaxed in a fixed cell", "program": "dft", "known_error": "In 25 pure metals the vacancy's energy was 0.3 eV from the measured one on average and up to 1.1 eV off, and five vacancies other than O's in compounds with a gap were 0.2 to 1.1 eV too low; no alloy or metallic compound was checked, and of magnetic compounds only two oxides, whose O vacancies were 0.3 and 0.9 eV too high."}, "notes": ["It is in a supercell of 108 atoms that repeats every 9.5 Å.", "In the compound the chemical potential of W is at most its element's, and wherever it is lower, the vacancy costs less by as much.", "A hybrid might put the form with bonded anions lowest, since a functional without exact exchange favours holes that are spread out. HSE with 34.5% exact exchange and spin–orbit coupling puts the Te–Te pair of CdTe's Cd vacancy 0.52 eV under the tetrahedral form (Kavanagh et al., arXiv:2103.00984).", "This functional tends to spread holes that may really be localised, with a distortion and a deep level, and no starting structure was made to localise a single one.", "Only the neutral defect was calculated, though in a crystal with a gap a charged one may cost less.", "The values leave out spin–orbit coupling."], "caution": "The crystal's structure or ground state is in some doubt; see the notes after the results.", "structure": {"cell": {"a": 3.172, "c": 24.897}, "sites": [["W", "1a", 0, 0, 0], ["Mo", "1b", 0, 0, 0.5], ["Mo", "2h", "1/3", "2/3", 0.2503], ["S", "2g", 0, 0, 0.1878], ["S", "2g", 0, 0, 0.3128], ["S", "2h", "1/3", "2/3", 0.0627], ["S", "2h", "1/3", "2/3", 0.4375]], "relaxed_in": "r²SCAN+rVV10", "starting_structure": "a calculated one from the Alexandria database"}, "values": {"formation_energy_with_its_atom_put_in_its_element_eV": 6.82, "the_same_with_no_atom_moved_eV": 7.04, "element_as": "bcc W (space group Im-3m)", "change_of_net_moment_muB": 0.0}, "ground_state": {"method": "r²SCAN+rVV10", "program": "dft", "energy_above_hull_meV_per_atom": 0, "magnetic_order": "none"}, "notes_on_the_results": {"notes": ["Relaxing moves the nearest atoms: 6 S by 0.03 Å outwards.", "The crystal's gap in r²SCAN+rVV10 is 1.00 eV, and the vacancy leaves 2.0 empty states in it, about 0.6 eV above the valence band, and 4.0 holes in the valence band or near it. Electrons or holes crowd the band of so small a cell, and an estimate of that, 0.07 eV, has been taken off the energy.", "A learned potential (PET-OMat) gave DFT its first guess, and found no other low minimum by pushing the atoms around this vacancy. Five further starting structures for DFT had a new bond or two between the vacancy's anions. Those gave no clearly lower form. Also relaxed: the same site from a starting structure with bonded anions, 0.71 eV higher (its largest move is S's 0.63 Å and its shortest new contact is S–S at 2.08 Å); the same site from a starting structure with bonded anions, 1.68 eV higher (its largest move is S's 0.55 Å and its shortest new contact is S–S at 2.12 Å).", "The remaining notes are on the crystal's structure and ground state.", "The crystal's relaxation began in space group P3m1 with 12 atoms in the primitive cell, and ended within 0.03 Å of the higher symmetry of space group P-6m2.", "At its size, the gap in r²SCAN+rVV10 is typically 20 to 40% too narrow, by our tests, and can be under half the real one."]}, "run_times": {"this_property": ["The learned potential PET-OMat, relaxations of a supercell with a vacancy (107 atoms, 1 defect position): 39 s on 16 vCPUs (AMD EPYC).", "r²SCAN+rVV10 relaxation in a fixed cell, 9 runs (4 k-points): from 32 s (108 atoms, 5 steps) to 98 s (107 atoms, 10 steps) on 16 vCPUs (AMD EPYC), summing to 9.4 min.", "r²SCAN+rVV10 single point, 14 runs (107 atoms): from 17 s (4 k-points) to 76 s (18 k-points) on 16 vCPUs (AMD EPYC), summing to 11 min.", "r²SCAN+rVV10 single point (12 atoms, 162 k-points): 14 s on 4 vCPUs (AMD EPYC).", "Together these used 5.7 vCPU-hours.", "Its runs, timed or not, include those on the perfect crystal, but not any shared ones behind its element's energy."]}}